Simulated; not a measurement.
{"formula": "SrZnO2", "space_group": "R-3m", "property": "elastic stiffness", "method": {"name": "r²SCAN, from the stresses under strains of about 1% with the atoms relaxed, at 0 K", "program": "dft", "known_error": "In our tests of r²SCAN on semiconductors and insulators without moments, the bulk modulus was typically 6% from the measured one (167 crystals), and the shear modulus 4%, mostly too high (57)."}, "notes": ["The constants are the independent ones, in Voigt's notation, with x along a and y in the plane of a and b.", "The first three moduli are a polycrystal's, as Hill's means of Reuss's and Voigt's bounds, and they give the sound speeds and the Debye temperature. The hydrostatic bulk modulus is a single crystal's, in the limit of zero pressure. The minimum conductivity is Cahill's estimate of what vibrations alone would carry in the same solid fully disordered, at high temperature, and isn't the crystal's.", "An elastically stable crystal can still have unstable vibrations.", "The remaining notes are on the crystal's structure and ground state.", "The gap in r²SCAN is typically 20 to 30% too narrow, by our tests."], "caution": "Some of these results are doubtful; see the notes after them.", "structure": {"cell": {"a": 3.812, "c": 17.878}, "sites": [["Sr", "3a", 0, 0, 0], ["Zn", "3b", 0, 0, 0.5], ["O", "6c", 0, 0, 0.4026]], "relaxed_in": "r²SCAN", "starting_structure": "a calculated one from the Open Quantum Materials Database"}, "values": {"bulk_modulus_GPa": 65.4, "shear_modulus_GPa": 13.8, "young_modulus_GPa": 38.7, "poisson_ratio": 0.4, "elastically_stable": true, "elastic_constants_GPa": {"C11": 85.3, "C12": 35.2, "C13": 51.3, "C33": 194, "C44": 3.2, "C14": -2.8}, "density_g_per_cm3": 4.1, "hydrostatic_bulk_modulus_GPa": 59.7, "bulk_modulus_bounds_GPa": [59.7, 71.1], "shear_modulus_bounds_GPa": [6.2, 21.4], "universal_anisotropy_index": 12, "bulk_over_shear_modulus": 4.74, "young_moduli_along_x_y_z_GPa": [60.9, 60.9, 150], "linear_compressibilities_along_x_y_z_per_TPa": [7.88, 7.88, 0.99], "longitudinal_sound_speed_km_per_s": 4.52, "transverse_sound_speed_km_per_s": 1.84, "mean_sound_speed_km_per_s": 2.08, "debye_temperature_K": 233, "minimum_lattice_thermal_conductivity_W_per_m_K": 0.65}, "ground_state": {"method": "r²SCAN", "program": "dft", "energy_above_hull_meV_per_atom": 138, "magnetic_order": "none"}, "notes_on_the_results": {"notes": ["The crystal is so anisotropic that its polycrystal's shear modulus, and what follows from that, is only a rough guide.", "The remaining notes are on the crystal's structure and ground state.", "The crystal lies 138 meV per atom above another structure of this formula, a measured one (COD 1540012) in space group Pnma."]}, "run_times": {"this_property": ["r²SCAN relaxation in a fixed cell for the elastic constants, 5 runs (4 atoms, 256 k-points): from 6 s (1 step) to 13 s (3 steps) on 4 vCPUs (AMD EPYC), summing to 53 s."]}}